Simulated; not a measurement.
{"material": "amorphous Si₈₅C₁₅ at 2.364 g/cm³", "family": "covalent amorphous films", "design": {"base": "Si", "second": "C", "second_percent": 15, "third": null, "third_percent": 0, "fourth": null, "fourth_percent": 0, "packing": 99}, "nominal_atomic_percent": {"C": 15.0, "Si": 85.0}, "method": "One cell of this glass, which learned potentials quenched from the melt and DFT then relaxed. One cell's values scatter about the glass's. Springs hindered gas molecules from forming while it was hot, and where there is Si they also hinder any O from bonding to C or H. The density is an input. So fast a quench leaves far more dangling bonds than a real film has, and the composition may really crystallise or unmix. VASP then calculated the cells in r²SCAN+rVV10 at one k-point, without spin. A learned potential proposes how the ions follow a strain or a field, and directions in which it slides are pinned. That can leave one cell's modulus a fifth too high. The moduli are Voigt's averages, an upper bound. Neighbours are counted within 0.4 Å of the sum of their covalent radii but not across four-membered rings, and their means are over the atoms other than hydrogen. The mean bond length averages each kind of bond's median, and leaves out bonds to hydrogen. The formation energy is from the elements' crystals and molecules, with no correction. The electrons' responses are plain r²SCAN's. The spectrum is of independent electrons on a finer mesh, with the empty bands raised by HSE06's shift. The index is at 633 nm, from ε∞ in a finite field, with that spectrum's dispersion.", "check_against_measurements": {"summary": "Against measurements on deposited films, at their measured densities, this method's mean error, and its root-mean-square error in a change, were: Young's modulus 15% high and 31% (9 cases, and 4 with no value); index 31% high and 76% (10 cases, and 7 with no value); dielectric constant κ 4% low and 23% (13 cases, and 1 with no value). Over amorphous materials of all sorts, they were 1% high and 2% for 50 bond lengths, and 1% high and 13% for 53 coordination numbers. The index did no better than predicting no change. No formation energy or thermal conductivity was compared.", "properties": {"Young's modulus": {"bar": "missed, with an error in a change of 31%, against a bar of 22% and 143% for predicting no change", "least_change_taken_as_resolved": "37%"}, "dielectric constant κ": {"bar": "missed, with an error in a change of 23%, against a bar of 15% and 40% for predicting no change", "least_change_taken_as_resolved": "27%"}, "mean bond length": {"bar": "missed, with an error in a change of 2.7% among films, against a bar of 2% and 22% for predicting no change", "least_change_taken_as_resolved": "4%"}, "mean coordination number": {"bar": "missed, with an error in a change of 13% (15% among films), against a bar of 10% and 69% for predicting no change", "least_change_taken_as_resolved": "17%"}}, "failed": {"refractive index": "an error in a change of 76%, against a bar of 3.5% and 18% for predicting no change"}}, "atoms_in_the_cell": {"C": 15, "Si": 85}, "density_g_per_cm3": 2.364, "youngs_modulus_gpa": 124.072, "mean_coordination": 3.96, "mean_bond_length_angstrom": 2.245, "formation_energy_ev_per_atom": 0.277, "pressure_gpa": -3.284, "bulk_modulus_gpa": 68.1, "shear_modulus_gpa": 51.854, "hse06_gap_between_levels_at_gamma_ev": 0.24, "failures": ["It gave no response to a field. Its gap in r²SCAN is under 0.25 eV, which is too narrow for a finite field."], "structure_from_the_learned_potential": {"cubic_cell_side_angstrom": 12.172, "positions_angstrom": {"C": [[10.02, 11.968, 3.211], [6.836, 11.732, 2.331], [11.935, 11.714, 0.701], [5.137, 9.151, 2.784], [9.143, 10.274, 0.926], [1.387, 2.18, 12.027], [7.093, 6.831, 4.088], [2.167, 0.452, 2.174], [9.223, 1.052, 0.614], [9.039, 2.722, 3.369], [11.797, 2.13, 2.445], [10.192, 11.108, 10.28], [7.327, 7.921, 1.27], [8.302, 9.499, 3.815], [6.036, 10.133, 11.876]], "Si": [[8.922, 9.94, 7.237], [6.646, 5.463, 9.387], [6.177, 7.76, 9.221], [8.362, 8.408, 10.192], [2.629, 4.244, 4.832], [1.351, 11.917, 3.712], [11.557, 4.926, 0.183], [11.761, 4.026, 2.377], [3.998, 9.468, 4.366], [1.667, 7.026, 9.912], [7.728, 9.311, 0.083], [7.46, 3.891, 6.161], [8.843, 6.275, 3.51], [2.701, 9.254, 10.213], [2.173, 6.923, 2.065], [10.512, 2.402, 9.649], [10.307, 0.448, 5.024], [10.029, 1.491, 2.321], [1.43, 0.454, 9.09], [3.604, 6.336, 5.411], [4.168, 2.57, 4.264], [6.559, 1.225, 11.092], [0.066, 1.613, 4.309], [7.53, 3.108, 2.326], [2.601, 3.33, 0.819], [9.472, 5.701, 11.582], [8.966, 7.016, 1.279], [6.051, 3.836, 3.984], [2.13, 7.898, 4.251], [2.572, 0.927, 11.147], [7.479, 10.269, 5.37], [11.931, 8.648, 12.135], [7.912, 4.093, 0.194], [10.017, 4.276, 3.974], [3.126, 11.587, 0.908], [0.925, 6.71, 0.0], [11.272, 6.78, 6.712], [3.802, 4.181, 11.218], [1.179, 10.461, 0.008], [6.94, 8.416, 3.074], [4.502, 2.132, 10.433], [9.571, 3.86, 7.952], [6.318, 11.215, 10.297], [11.156, 0.142, 9.108], [4.432, 7.436, 2.141], [8.556, 10.912, 2.599], [5.888, 0.809, 7.304], [10.645, 9.169, 10.22], [9.924, 8.397, 3.876], [4.717, 0.619, 5.324], [5.828, 7.118, 0.393], [1.989, 4.534, 9.635], [9.093, 7.465, 7.247], [0.881, 3.196, 5.965], [10.872, 11.266, 6.966], [5.947, 5.057, 11.545], [2.926, 11.29, 5.37], [0.5, 9.708, 7.089], [8.314, 1.844, 4.914], [5.456, 9.335, 6.286], [7.38, 6.438, 5.922], [2.04, 2.609, 8.017], [4.406, 2.409, 8.121], [2.528, 10.754, 8.004], [4.968, 8.747, 11.055], [5.336, 7.038, 7.026], [8.475, 10.641, 9.454], [7.295, 1.007, 1.184], [11.063, 4.451, 6.215], [10.401, 9.001, 1.611], [5.399, 6.027, 3.797], [5.627, 4.372, 7.579], [0.305, 3.324, 10.916], [6.691, 0.101, 4.206], [10.123, 11.618, 12.163], [8.762, 2.169, 11.297], [11.58, 11.018, 2.507], [12.125, 8.361, 5.185], [12.06, 7.984, 8.634], [3.498, 1.744, 2.219], [5.01, 10.963, 8.122], [0.654, 1.132, 1.226], [5.415, 10.644, 1.495], [8.947, 5.843, 9.152], [1.824, 4.698, 2.649]]}}, "structure_relaxed_by_dft": {"cubic_cell_side_angstrom": 12.172, "positions_angstrom": {"C": [[10.019, 11.985, 3.228], [6.845, 11.754, 2.354], [11.948, 11.719, 0.717], [5.135, 9.156, 2.8], [9.15, 10.277, 0.943], [1.416, 2.17, 12.023], [7.083, 6.832, 4.083], [2.166, 0.464, 2.18], [9.244, 1.058, 0.621], [9.043, 2.735, 3.371], [11.809, 2.142, 2.469], [10.184, 11.101, 10.286], [7.357, 7.93, 1.279], [8.305, 9.505, 3.826], [6.038, 10.154, 11.908]], "Si": [[8.909, 9.924, 7.236], [6.707, 5.466, 9.406], [6.157, 7.739, 9.292], [8.34, 8.406, 10.221], [2.605, 4.21, 4.781], [1.362, 11.95, 3.717], [11.567, 4.916, 0.203], [11.767, 4.044, 2.387], [4.004, 9.396, 4.4], [1.665, 7.015, 9.925], [7.74, 9.331, 0.09], [7.325, 3.897, 6.019], [8.84, 6.269, 3.524], [2.734, 9.196, 10.398], [2.175, 6.916, 2.04], [10.578, 2.409, 9.687], [10.301, 0.469, 5.045], [10.045, 1.504, 2.328], [1.43, 0.489, 9.048], [3.567, 6.307, 5.283], [4.143, 2.571, 4.179], [6.588, 1.262, 11.097], [0.069, 1.619, 4.348], [7.544, 3.124, 2.298], [2.631, 3.305, 0.837], [9.522, 5.729, 11.561], [8.944, 6.97, 1.291], [6.018, 3.83, 3.916], [2.101, 7.905, 4.204], [2.598, 0.915, 11.127], [7.453, 10.257, 5.391], [11.865, 8.621, 12.105], [7.955, 4.121, 0.202], [10.017, 4.284, 3.986], [3.181, 11.645, 0.927], [0.905, 6.718, 0.015], [11.251, 6.766, 6.719], [3.793, 4.204, 11.229], [1.148, 10.419, 0.061], [6.938, 8.423, 3.086], [4.513, 2.149, 10.448], [9.594, 3.813, 8.005], [6.303, 11.242, 10.315], [11.159, 0.153, 9.111], [4.438, 7.447, 2.1], [8.558, 10.928, 2.607], [5.819, 0.774, 7.333], [10.608, 9.159, 10.2], [9.906, 8.385, 3.878], [4.718, 0.686, 5.306], [5.889, 7.09, 0.405], [1.984, 4.552, 9.645], [9.06, 7.453, 7.238], [0.88, 3.211, 5.967], [10.842, 11.276, 6.966], [5.961, 5.034, 11.547], [2.979, 11.327, 5.293], [0.479, 9.731, 7.075], [8.309, 1.852, 4.925], [5.466, 9.223, 6.352], [7.322, 6.409, 5.921], [2.027, 2.657, 8.018], [4.38, 2.405, 8.142], [2.487, 10.968, 7.669], [4.994, 8.739, 11.124], [5.203, 6.817, 6.994], [8.44, 10.647, 9.454], [7.314, 1.024, 1.188], [11.044, 4.435, 6.232], [10.443, 9.064, 1.641], [5.401, 6.018, 3.717], [5.63, 4.366, 7.621], [0.329, 3.321, 10.938], [6.676, 0.114, 4.23], [10.128, 11.62, 0.001], [8.816, 2.189, 11.306], [11.573, 11.043, 2.536], [12.113, 8.343, 5.191], [12.058, 8.014, 8.632], [3.66, 1.655, 2.102], [4.956, 10.89, 8.165], [0.676, 1.149, 1.235], [5.407, 10.671, 1.521], [9.01, 5.809, 9.149], [1.829, 4.684, 2.607]]}}, "run_times": ["melt and quenches on learned NEPs in LAMMPS, and an anneal on PET-MAD-S 1.6, 6 runs (100 atoms): 2,186 to 3,331 s each on 4 vCPUs (AMD EPYC, Intel Xeon).", "r²SCAN+rVV10 relaxation in VASP, 6 runs (100 atoms): 402 to 841 s each on 16 vCPUs (AMD EPYC, Intel Xeon).", "r²SCAN response to a field in VASP, 3 runs (100 atoms): 1,750 to 3,249 s each on 16 vCPUs (AMD EPYC).", "r²SCAN+rVV10 force constants in VASP, 3 runs (100 atoms): 575 to 886 s each on 16 vCPUs (AMD EPYC).", "r²SCAN+rVV10 elastic constants in VASP, 6 runs (100 atoms): 841 to 1,616 s each on 16 vCPUs (AMD EPYC, Intel Xeon).", "HSE06 levels in VASP, 4 runs (100 atoms): 55 to 222 s each on 16 vCPUs (AMD EPYC, Intel Xeon).", "r²SCAN optical spectrum in VASP, 4 runs (100 atoms): 333 to 753 s each on 16 vCPUs (AMD EPYC, Intel Xeon).", "r²SCAN response to a field in VASP, with no result: 58 s on 16 vCPUs (Intel Xeon)."]}